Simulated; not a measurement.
{"step": "Ni(iPr-dad)2* → Ni(iPr-dad)* + iPr-dad*", "covered_by": "CH3CH(CH2)CH3*, 3 in the cell, or 1.8 a nm²", "abbreviations": {"CH3CH(CH2)CH3": "isobutyl, C4H9", "iPr-dad": "1,4-diisopropyl-1,4-diazabutadiene, C8H16N2"}, "face": "NiAl(110)", "about": "Part of a network of reactions for the thermal atomic layer deposition of NiAl on itself. The slab was cut from the crystal at rev-vdW-DF2's lattice (a = 2.881 Å), and is 6.2 Å thick, with its lowest 50% of atoms held and Al and Ni outermost. In rev-vdW-DF2 it had the lowest surface energy of 8 endings of 5 low-index faces that aren't polar, each in its smallest cell, at chemical potentials midway between those of the film's equilibria with its two neighbouring solids. In rev-vdW-DF2's tests of this slab with Cl, CO and an adatom, a finer k-mesh than the energies' moved an energy of adsorption by up to 0.02 eV (1.2%), a wider cell (where the site was the same) by 0.01 eV (1.1%), and more held layers by 0.04 eV (2.9%), where the percentages are of those energies' mean size.", "method": "Plane-wave PAW DFT in our DFT code. rev-vdW-DF2 made the structures and vibrations, from starts that learned potentials proposed, and r²SCAN+rVV10, optB88-vdW and RPBE are single points on those structures. optB88-vdW is close kin to rev-vdW-DF2, so their agreement shows little. RPBE has no dispersion, so it binds large fragments too weakly, to the slab and to each other. A star marks what is adsorbed. Energies are electronic, with no zero-point energy unless they say so. PET-MAD ran with D3 dispersion. The slab is Al56Ni56, with its lowest 56 atoms held, in a cell of 1.64 nm² by 27.5 Å, with a dipole correction. Its k-mesh is 2×2 shifted for structures and 3×3 for energies, which are extrapolated from a Gaussian smearing of 0.2 eV. Each energy had a search for lower electronic states. rev-vdW-DF2's also tested for a magnet, and the other methods have spin only where it found one. In a bond or a structure the slab's atoms are marked (s) and the layer's (l), and z is from the slab's highest atom under the layer alone. Atoms count as bonded within 1.22 times the sum of their covalent radii plus 0.1 Å, and hollows of different stacking aren't told apart. Wavenumbers are with the slab held still, so by the reduced mass the stretch of a bond to one of its atoms is too low, by up to about half where that atom is much the lighter. The layer is held still too, so the stretch of a heavy atom's bond to one of its light atoms can be several times too low. The layer's copies are spectators, and whatever the equation names is added to them. Every structure has that same count, which stay whole on the slab but are arranged anew, and its energy is taken against the layer alone, as its own search arranged it, which needn't be the lowest way. What is added can squeeze the spectators into the rest of a small cell, which can cost more than on a wide face at this coverage. Only a metal atom that is added, bare or in a complex, may bond to spectators, and not if one of its ligands is their like. Any other bond to one counts as another species, and so as another step. Whether such a layer would form, or last at a process's temperature, isn't tested here. Each reactant and product is at its lowest found, in a cell of its own with the whole layer. But Ni(iPr-dad)2* was sought by landing the free molecule, so a lower form may lie behind a barrier. A path may pass through such a form, and the values still count from the given one.", "the_layer_alone_in_rev-vdW-DF2": {"copies_by_their_bonds": {"C to 1 Al": 2, "C to 1 Al and 1 Ni": 1}}, "search": "The learned potential PET-MAD began 32 scans, tried tops in 48 further arrangements of the spectators, and refined the lowest. DFT tried 3 of its lowest paths, and a lower one may exist. Moves between sites, of the spectators too, are taken to be faster than the step.", "known_errors": ["Against 15 barriers of small molecules on Ru, Rh, Ir and NiAl, derived from measurements (three are those of functionals that match molecular beams, one of them RPBE), the mean absolute error was 0.41 eV (46% of the mean size) in rev-vdW-DF2, 0.50 (55%) in r²SCAN+rVV10, 0.35 (39%) in optB88-vdW and 0.16 (18%) in RPBE. On average rev-vdW-DF2 put the 7 from the gas 0.56 eV (77%) too low, the 5 splittings on the surface 0.29 eV (31%) too low and the 3 recombinations 0.28 eV (22%) too high. In rev-vdW-DF2, 29 differences between them of over 0.2 eV (0.87 on average) were 58% off, and 86% had the right sign. So rev-vdW-DF2 missed our pass mark (0.2 eV and 25%, with differences under 50% off and 85% right in sign). RPBE met it. Trends between faces are barely tested. No measured case had a halogen, a precursor or a large ligand, or was on Mo or a silicide.", "In all 26 whole reactions that were checked against tabulated enthalpies (of metal halides, carbonyls and RuO₄), all four methods put the way from the gaseous precursor to the film too far uphill, by a mean 1.6 to 1.9 eV a molecule (47% to 57% of the mean size). Their spread doesn't show this error, and how it's shared among the steps is unknown.", "That check is of clean faces. Among spectators only two values were checked, water's binding among O on Ru and CO's barrier to burning among O on Rh (with 0.44 of a layer, against the measured 0.5), and the mean absolute error was 0.18 eV (20% of the mean size) in rev-vdW-DF2, 0.33 (37%) in r²SCAN+rVV10, 0.18 (21%) in optB88-vdW and 0.27 (30%) in RPBE. These are too few for a pass.", "A lower arrangement may exist. A fragment that is no step's reactant has seldom had such a start.", "Of 161 random states and tops on covered faces, a search twice as long from another seed found one lower by over 0.1 eV for 29 (18%), by 1.12 eV at most, and only a higher one for 25. It found one for 1 of the 2 that had none.", "In 14 random cases with no spin in the narrower cells, VASP's r²SCAN+rVV10 gave the saddles' heights over their two ends within 0.008 eV of this program's on average (1.0% of their mean size), and 0.04 eV at worst."], "outcome": "The top is a saddle that was converged on DFT's forces, with a negative curvature along its mode. DFT relaxations from its two sides gave the structures before and after it. Those could stop at 0.05 eV/Å, so either may be a shelf and no true minimum. It's the highest point of a path of several stages, not all of which DFT followed.", "top_above_the_reactants_eV": {"covered": {"rev-vdW-DF2": 0.93, "r²SCAN+rVV10": 0.64, "optB88-vdW": 0.86, "RPBE": 2.45, "range": "1.81 eV, 148% of their mean size (0.29 eV without RPBE)"}}, "top_above_the_free_molecule_eV": {"covered": {"rev-vdW-DF2": -0.26, "r²SCAN+rVV10": -0.63, "optB88-vdW": -0.73, "RPBE": 3.49, "range": "4.22 eV, 330% of their mean size (0.47 eV without RPBE)", "signs": "differ, but only by RPBE's"}}, "rates": {"about": "By transition-state theory, at kT/h over the highest in free energy of the top and the two sides, with no tunnelling, diffusion or count of equivalent paths. Where two fragments meet, a constant is per site, and is to be multiplied by both coverages. The adsorbate's atoms vibrate harmonically on a rigid slab, with imaginary modes and those under 50 cm⁻¹ raised to that, which understates the entropy of what is loosely bound. They leave out the layer's own vibrations and the entropy of its arrangements. The products apart have no energy here, so no rise to them is counted.", "°C": [200, 300, 400], "forward": {"rev-vdW-DF2_zero_point_change_to_the_top_eV": -0.06, "rev-vdW-DF2_prefactor_over_the_top_at_300_°C_per_s": "4.8e+10", "log10_rate_constant_per_s": {"rev-vdW-DF2": [1.4, 3.0, 4.2], "r²SCAN+rVV10": [4.6, 5.6, 6.4], "optB88-vdW": [2.2, 3.7, 4.8], "RPBE": [-14.7, -10.3, -7.2], "range": [19.3, 15.9, 13.6], "range_without_RPBE": [3.2, 2.6, 2.2]}}, "from_the_gas": {"about": "Of an ideal gas that is trapped at every collision, and then either leaves or takes this step, on 15 sites a nm². It assumes a free way to where the path begins, which may be a ready hole in the layer, so the real chance may be orders of magnitude lower.", "collisions_per_site_and_s_at_10_Pa": [4400.0, 4000.0, 3700.0], "log10_chance_per_collision_if_the_way_in_is_free": {"rev-vdW-DF2": [-6.3, -6.7, -6.9], "r²SCAN+rVV10": [-2.3, -3.4, -4.1], "optB88-vdW": [-1.2, -2.5, -3.3], "RPBE": [-46.2, -39.6, -35.0], "range": [45.0, 37.1, 31.7], "range_without_RPBE": [5.1, 4.2, 3.6]}}}, "in_rev-vdW-DF2": {"apart": {"Ni(iPr-dad)2*": "no bond to the slab"}, "along_the_path": {"before": {"eV_against_the_top_on_the_structures_mesh": -0.39, "parting_Ni1–N12_Å": 1.95, "bonded": "Ni to 2 Al and 1 Ni; N to 1 Al; C to 1 Ni (×2); N to 1 Al and 1 Ni"}, "top": {"eV_against_the_top_on_the_structures_mesh": 0.0, "parting_Ni1–N12_Å": 2.71, "bonded": "Ni to 1 Ni; N to 1 Al; C to 1 Ni (×2); N to 1 Al and 1 Ni"}, "after": {"eV_against_the_top_on_the_structures_mesh": -0.79, "parting_Ni1–N12_Å": 4.09, "bonded": "Ni to 2 Al and 1 Ni; N to 1 Al; C to 1 Ni (×2); N to 1 Al and 1 Ni"}}, "at_the_top": {"bonds_to_the_slab_Å": {"Ni1–Ni(s)": [2.59], "N12–Al(s)": [1.97], "C13–Ni(s)": [2.17], "C15–Ni(s)": [2.04], "N17–Al(s)": [1.95], "N17–Ni(s)": [2.08]}, "own_bonds_Å": {"C2–C6": 1.52, "C6–C8": 1.53, "C6–N12": 1.5, "N12–C13": 1.41, "C13–C15": 1.42, "C15–N17": 1.44, "N17–C18": 1.5, "C18–C20": 1.53, "C18–C24": 1.51, "C28–C32": 1.54, "C32–C34": 1.53, "Ni1–N38": 2.06, "C32–N38": 1.48, "N38–C39": 1.32, "C39–C41": 1.42, "Ni1–N43": 1.97, "C41–N43": 1.32, "N43–C44": 1.46, "C44–C46": 1.53, "C44–C50": 1.52}, "bader_charge_e": -1.29, "bader_charges_e": {"Ni1": 0.55, "C2": -0.0, "C6": 0.31, "C8": 0.02, "N12": -1.25, "C13": 0.26, "C15": 0.18, "N17": -1.27, "C18": 0.31, "C20": 0.01, "C24": -0.03, "C28": 0.02, "C32": 0.34, "C34": 0.02, "N38": -1.07, "C39": 0.53, "C41": 0.52, "N43": -1.09, "C44": 0.32, "C46": 0.01, "C50": 0.01}, "work_function_eV": {"the_layer_alone": 4.25, "with_it": 3.48}, "moment_of_the_cell_μB": 0.96, "wavenumbers_cm-1": "60i 54 59 72 73 89 94 97 101 110 116 125 133 147 151 156 168 172 179 193 207 213 223 228 239 248 253 266 270 276 286 300 303 317 326 353 374 379 397 402 406 436 442 446 467 482 518 540 550 583 602 678 701 781 793 812 815 823 851 878 888 895 896 899 902 906 920 924 925 930 934 940 966 984 1055 1079 1080 1086 1092 1099 1115 1123 1135 1141 1144 1148 1159 1161 1239 1247 1260 1274 1282 1285 1303 1307 1317 1320 1332 1336 1340 1341 1347 1350 1357 1362 1362 1373 1407 1411 1414 1416 1420 1423 1428 1432 1434 1436 1439 1444 1446 1451 1456 1457 1460 1465 1528 2636 2740 2873 2894 2917 2919 2929 2934 2942 2947 2952 2953 2967 2968 2984 2992 2995 3000 3001 3003 3009 3012 3012 3014 3017 3021 3024 3034 3043 3044 3069 3069", "to_the_nearest_spectators_Å": ["H27–H(l) 2.22", "H7–H(l) 2.25", "C39–H(l) 2.77"]}}, "notes": ["Ni(iPr-dad)2* is bound differently on the clean face (Ni to 2 Al and 1 Ni; N to 1 Al (×2); C to 1 Ni), so the two faces' values are of unlike states.", "On the clean face, the reactants are still whole on both sides of the saddle, so it only changes how they're bound.", "In RPBE the reactant lies above the free molecule at this structure, so barriers and rates from that state mean little there."], "doubts": ["The barrier to getting through the layer from the gas has no estimate here, and may be what limits this step."], "run_times": ["a search for a fragment's layers with the learned potential PET-MAD (255 atoms): 14,221 s on 16 vCPUs (Intel Xeon).", "anneals by molecular dynamics, and relaxations with a learned potential, and not DFT (151 atoms): 78 s on one shared H100.", "relaxations with a learned potential, and not DFT (151 atoms): 2 s on one shared H100.", "rev-vdW-DF2 relaxation of a slab in our DFT code, 4 runs (151 atoms): 219 to 571 s each on 16 vCPUs (AMD EPYC, Intel Xeon).", "rev-vdW-DF2 single point on a slab in our DFT code, with a search for lower electronic states, 3 runs (151 atoms): 108 to 860 s each on 16 vCPUs (AMD EPYC, Intel Xeon).", "a search for a fragment's poses with the learned potential PET-MAD (165 atoms): 1,870 s on 16 vCPUs (AMD EPYC).", "a search for a step's saddles with the learned potential PET-MAD, 2 runs (165 to 204 atoms): 4,283 to 10,617 s each on 16 vCPUs (AMD EPYC, Intel Xeon).", "a search for a fragment's poses among spectators with the learned potential PET-MAD (204 atoms): 1,563 s on 16 vCPUs (Intel Xeon).", "rev-vdW-DF2 search for a saddle and its ends in our DFT code, with the learned potential PET-MAD choosing the steps (204 atoms): 8,065 s on 16 vCPUs (AMD EPYC).", "r²SCAN+rVV10 single point on a slab in our DFT code, with a search for lower electronic states (151 atoms): 1,090 s on 16 vCPUs (Intel Xeon).", "optB88-vdW single point on a slab in our DFT code, with a search for lower electronic states (151 atoms): 321 s on 16 vCPUs (Intel Xeon).", "RPBE single point on a slab in our DFT code, with a search for lower electronic states (151 atoms): 81 s on 16 vCPUs (AMD EPYC).", "rev-vdW-DF2 single point on a slab in our DFT code, with a search for lower electronic states (204 atoms): 289 s on 32 vCPUs (AMD EPYC).", "r²SCAN+rVV10 single point on a slab in our DFT code, with a search for lower electronic states (204 atoms): 446 s on 32 vCPUs (AMD EPYC).", "optB88-vdW single point on a slab in our DFT code, with a search for lower electronic states (204 atoms): 228 s on 32 vCPUs (AMD EPYC).", "RPBE single point on a slab in our DFT code, with a search for lower electronic states (204 atoms): 174 s on 32 vCPUs (AMD EPYC).", "rev-vdW-DF2 force constants of an adsorbate by finite differences in our DFT code, 9 runs (204 atoms): 1,493 to 4,207 s each on 16 vCPUs (AMD EPYC, Intel Xeon)."]}